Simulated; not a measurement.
{"formula": "CsB5O6(OH)4·2H2O", "space_group": "C2/c", "property": "electric field gradients and quadrupole couplings", "method": {"name": "r²SCAN+rVV10", "program": "dft", "known_error": "In our tests on 74 crystals, 83 quadrupole couplings of various elements lay typically 10% from the measured ones, and within 25% four times in five, though small ones can be far off."}, "notes": ["The gradients are for atoms at rest. Vzz is the tensor's principal value of largest size. A coupling is the size of eQVzz/h, for the isotope's tabulated quadrupole moment Q (Stone, IAEA, INDC(NDS)-0833, 2021). A site's number counts its element's sites in the structure's order.", "Our tests had no ²H. Where water or a CH₃, NH₃ or NH₄ group turns, a measured coupling is an average, and can be far smaller.", "The remaining notes are on the crystal's structure and ground state.", "The gap in r²SCAN+rVV10 is typically 20 to 30% too narrow, by our tests."], "values": {"sites": {"Cs": {"Vzz_1e21_V_per_m2": -7.56, "asymmetry": 0.62, "isotope": "133Cs", "quadrupole_coupling_size_MHz": 0.627, "highest_NQR_line_MHz": 0.129}, "H1": {"Vzz_1e21_V_per_m2": 3.47, "asymmetry": 0.09, "isotope": "2H", "quadrupole_coupling_size_MHz": 0.24, "highest_NQR_line_MHz": 0.185}, "H2": {"Vzz_1e21_V_per_m2": 3.57, "asymmetry": 0.13, "isotope": "2H", "quadrupole_coupling_size_MHz": 0.247, "highest_NQR_line_MHz": 0.193}, "H3": {"Vzz_1e21_V_per_m2": 2.76, "asymmetry": 0.09, "isotope": "2H", "quadrupole_coupling_size_MHz": 0.191, "highest_NQR_line_MHz": 0.147}, "H4": {"Vzz_1e21_V_per_m2": 3.53, "asymmetry": 0.13, "isotope": "2H", "quadrupole_coupling_size_MHz": 0.244, "highest_NQR_line_MHz": 0.191}, "B1": {"Vzz_1e21_V_per_m2": -0.28, "asymmetry": 0.38, "Vzz_axis": "along c", "isotope": "11B", "quadrupole_coupling_size_MHz": 0.275, "highest_NQR_line_MHz": 0.141}, "B2": {"Vzz_1e21_V_per_m2": 2.54, "asymmetry": 0.26, "Vzz_axis": "at 89° to its shortest bond (to O)", "isotope": "11B", "quadrupole_coupling_size_MHz": 2.49, "highest_NQR_line_MHz": 1.26}, "B3": {"Vzz_1e21_V_per_m2": 2.53, "asymmetry": 0.23, "Vzz_axis": "at 90° to its shortest bond (to O)", "isotope": "11B", "quadrupole_coupling_size_MHz": 2.49, "highest_NQR_line_MHz": 1.25}, "O1": {"Vzz_1e21_V_per_m2": 7.76, "asymmetry": 0.34, "isotope": "17O", "quadrupole_coupling_size_MHz": 4.8, "highest_NQR_line_MHz": 1.41}, "O2": {"Vzz_1e21_V_per_m2": 8.28, "asymmetry": 0.17, "isotope": "17O", "quadrupole_coupling_size_MHz": 5.13, "highest_NQR_line_MHz": 1.53}, "O3": {"Vzz_1e21_V_per_m2": 8.08, "asymmetry": 0.15, "isotope": "17O", "quadrupole_coupling_size_MHz": 5.0, "highest_NQR_line_MHz": 1.49}, "O4": {"Vzz_1e21_V_per_m2": 10.5, "asymmetry": 0.37, "isotope": "17O", "quadrupole_coupling_size_MHz": 6.5, "highest_NQR_line_MHz": 1.9}, "O5": {"Vzz_1e21_V_per_m2": 9.35, "asymmetry": 0.39, "isotope": "17O", "quadrupole_coupling_size_MHz": 5.78, "highest_NQR_line_MHz": 1.69}, "O6": {"Vzz_1e21_V_per_m2": -13.9, "asymmetry": 0.78, "isotope": "17O", "quadrupole_coupling_size_MHz": 8.6, "highest_NQR_line_MHz": 2.36}}}, "structure": {"cell": {"a": 7.88, "b": 11.995, "c": 11.721, "beta": 93.92}, "sites": [["Cs", "4e", 0, 0.2203, 0.25], ["H", "8f", 0.1995, 0.0766, 0.5194], ["H", "8f", 0.1845, 0.516, 0.2477], ["H", "8f", 0.2235, 0.4426, 0.0686], ["H", "8f", 0.2044, 0.0946, 0.7438], ["B", "4e", 0, 0.7193, 0.25], ["B", "8f", 0.0697, 0.2138, 0.5569], ["B", "8f", 0.1282, 0.3633, 0.9309], ["O", "8f", 0.0362, 0.2932, 0.9963], ["O", "8f", 0.0904, 0.2083, 0.6731], ["O", "8f", 0.1227, 0.3535, 0.815], ["O", "8f", 0.1459, 0.1435, 0.4858], ["O", "8f", 0.2285, 0.4427, 0.9839], ["O", "8f", 0.2137, 0.4481, 0.2074]], "relaxed_in": "r²SCAN+rVV10", "starting_structure": "a measured one from the Crystallography Open Database"}, "ground_state": {"method": "r²SCAN+rVV10", "program": "dft", "energy_above_hull_meV_per_atom": 2, "magnetic_order": "none"}, "notes_on_the_results": {"notes": ["By Löwdin's projections, B1's p orbital along the axis of Vzz holds 0.57 electrons, and the two across it 0.58 each on average; B2's p orbital along the axis of Vzz holds 0.52 electrons, and the two across it 0.61 each on average; B3's p orbital along the axis of Vzz holds 0.52 electrons, and the two across it 0.61 each on average. These counts move charge from anions to cations, so they compare only between sites with like neighbours, and to about 0.03 electron. In our tests an imbalance of under 0.2 electron followed the gradient poorly.", "The remaining notes are on the crystal's structure and ground state.", "Its volume ends 6% smaller than in the measured structure from which it began. The calculation leaves out thermal and zero-point expansion."]}, "run_times": {"this_property": ["r²SCAN+rVV10 single point with electric field gradients (52 atoms, 96 k-points): 18 s on 16 vCPUs (AMD EPYC).", "r²SCAN+rVV10 single point (52 atoms, 96 k-points): 32 s on 16 vCPUs (AMD EPYC).", "Together these used 13 vCPU-minutes."]}}